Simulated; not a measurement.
{"formula": "Mn5Ru", "space_group": "Cmmm", "property": "magnetocrystalline anisotropy and orbital moments", "method": {"name": "r²SCAN with spin–orbit coupling, in the projected form, by second variation, summed by tetrahedra", "program": "dft", "known_error": "On 20 ferromagnetic metals in our tests, given their measured structures and orders, it had the measured easy direction for 16 and the anisotropy constant within a factor of two for 10, but another order can reverse its sign. r²SCAN has no unique form for spins that can tilt. On 60 random magnets with small cells, in the DFT code but with smearing, older PAW data and coarser k-meshes, the spin–orbit part in its multicollinear form, which we trust less, differed from the projected form's by a median of 21%, and had the other sign for 6. In the projected form, second variation came within 10% of self-consistent runs for 56 of the 58 of those that had both."}, "notes": ["The anisotropy is for 0 K, and includes the dipolar energy. We haven't tested the orbital moments against measurements.", "The remaining notes are on the crystal's structure and ground state.", "r²SCAN can give a metal moments that are too large, or that the real one lacks, and can choose the wrong order.", "r²SCAN's large moments on Mn made several metals' volumes over 5% too large in our tests."], "caution": "The crystal's structure or ground state is in some doubt; see the notes after the results.", "structure": {"cell": {"a": 4.106, "b": 10.138, "c": 4.086}, "sites": [["Mn", "2a", 0, 0, 0], ["Mn", "4i", 0, 0.3333, 0], ["Mn", "4j", 0, 0.1671, 0.5], ["Ru", "2c", 0.5, 0, 0.5]], "relaxed_in": "r²SCAN", "starting_structure": "a calculated one from the Alexandria database"}, "values": {"anisotropy_constant_MJ_per_m3": 0.017, "anisotropy_energy_meV_per_magnetic_atom": 0.0018, "easy_axis": "b", "hard_axis": "c", "direction_is_clear_of_the_k_point_error": false, "orbital_moments_μB": {"spins along b": {"Mn1": 0.02, "Mn2": 0.008, "Mn3": 0.01, "Ru": 0.005}, "spins along a": {"Mn1": 0.016, "Mn2": 0.01, "Mn3": 0.008, "Ru": -0.002}}}, "ground_state": {"method": "r²SCAN", "program": "dft", "energy_above_hull_meV_per_atom": 9, "magnetic_order": "antiferromagnetic"}, "notes_on_the_results": {"notes": ["In the calculated order, spins are opposed in all of the Mn2–Mn3 pairs at 2.65 Å and in all of the Mn3–Mn3 pairs at 2.65 Å. An element's sites are numbered as they come in the structure. The real crystal's pattern can be another.", "Spin–orbit coupling is added to the collinear state by second variation. In r²SCAN the spin moments within atomic spheres are Mn1 ±3.73, Mn2 ±3.74, Mn3 ±3.71, Ru ±0.41 μB. The magnetic atoms are taken to be those of Mn1, Mn2 and Mn3.", "The easiest direction comes out as b. Spins along a cost 0.0018 meV per magnetic atom more, and along c, the hardest, 0.0101. The barrier between the first two is K = 0.0166 MJ/m³, to within about 0.0174 from the k-points and how they are summed. K is too near its error, so which direction is easier isn't settled.", "In meV per magnetic atom, the energy along a less that along b is made of +0.080 from spin–orbit coupling in second variation with smearing, −0.002 from removing the smearing and −0.076 from the dipolar fields between the atoms (without a sample's shape). Half the change in each element's spin–orbit energy is Mn +0.050, Ru +0.028. That splits what two elements cause together equally between them, and would add up to the first part if second order were exact.", "Orbital moments are means over a site's atoms, projected on orthogonalised (Löwdin) atomic orbitals, in second variation, and positive where parallel to the atom's spin.", "The dipolar part is summed over the spin density of the run without spin–orbit coupling. It leaves out each atom's field on itself, taking an atom to be all the points that lie nearest to it. With touching spheres as the atoms, it would be −0.075 meV per magnetic atom, in place of −0.076.", "In its projected form, r²SCAN sees the spin density only along the direction that is being tested, so a tilt of the spins away from that direction has no exchange field.", "The finest k-mesh has 2,592 points. The directions' energies are summed on it by tetrahedra, which have no smearing but converge more slowly with the k-mesh. The density, the spin and orbital moments and the elements' shares have a Gaussian smearing of 0.1 eV. The PAW data and the cutoff, of 528 eV, are the defaults of the DFT code.", "The remaining notes are on the crystal's structure and ground state.", "The crystal's relaxation moved far from the starting structure."]}, "run_times": {"this_property": ["r²SCAN single point (12 atoms, 324 k-points, spin-polarised): 18 s on 8 vCPUs (Intel Xeon).", "NumPy and SciPy, dipolar sum over the spin density: 4 s on 8 vCPUs (Intel Xeon).", "r²SCAN single point with force-theorem magnetic anisotropy, continued from the converged state (12 atoms, 324 k-points, 2,592-point k-mesh for the non-self-consistent bands, spin-polarised): 4.9 min on 8 vCPUs (Intel Xeon).", "Together these used 42 vCPU-minutes."]}}